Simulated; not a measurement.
{"formula": "CsMoO2F3", "space_group": "Imma", "property": "electronic permittivity and Born charges", "method": {"name": "HSE06 perturbation theory, with the ions held, on the structure from r²SCAN", "program": "dft", "known_error": "In our tests of HSE06 on 19 crystals without moments, the electronic permittivity was typically 2% from the measured one, and at worst 35% too low."}, "notes": ["The indices and the reflectance, at normal incidence, hold well below the gap and above the vibrations, and the polarisability is by Clausius and Mossotti's relation. A single permittivity is a mean over directions, and the single index and the reflectance follow from the mean electronic permittivity. The principal indices are listed lowest first, and the birefringence is their spread.", "Tensors have x along a and y in the plane of a and b, and a Born tensor is that of the atom at its site's listed position, with a row for each direction of the field. An element's sites are numbered in the structure's order.", "The remaining notes are on the crystal's structure and ground state.", "In a wide-gap oxide of Ti, V, Nb, Ta, Mo or W, the gap in r²SCAN is typically 0 to 15% below the measured edge of absorption, by our tests."], "caution": "Some of these results are doubtful; see the notes after them.", "values": {"electronic_permittivity": 2.42, "refractive_index": 1.56, "principal_refractive_indices": [1.512, 1.543, 1.614], "birefringence": 0.102, "reflectance_below_the_gap": 0.047, "electronic_polarisability_Å3_per_formula_unit": 9.87, "electronic_permittivity_tensor": [[2.6, 0, 0], [0, 2.28, 0], [0, 0, 2.38]], "born_charges_e": [{"site": "Cs", "mean": 1.42, "tensor": [[1.51, 0, 0], [0, 1.3, 0], [0, 0, 1.44]]}, {"site": "Mo", "mean": 4.57, "tensor": [[5.22, 0, 0], [0, 4.32, 0], [0, 0, 4.16]]}, {"site": "O", "mean": -1.24, "tensor": [[-1.87, 0, 0.97], [0, -0.67, 0], [0.77, 0, -1.19]]}, {"site": "F1", "mean": -1.37, "tensor": [[-1.69, 0, -1.23], [0, -0.63, 0], [-1.12, 0, -1.8]]}, {"site": "F2", "mean": -1.06, "tensor": [[-0.65, 0, 0], [0, -1.82, 0.37], [0, 0.36, -0.71]]}]}, "structure": {"cell": {"a": 5.615, "b": 6.411, "c": 14.268}, "sites": [["Cs", "4e", 0, 0.25, 0.6299], ["Mo", "4e", 0, 0.25, 0.135], ["O", "8i", 0.2355, 0.25, 0.0605], ["F", "4c", 0.25, 0.25, 0.25], ["F", "8h", 0, 0.0394, 0.8333]], "relaxed_in": "r²SCAN", "starting_structure": "a measured one from the Crystallography Open Database"}, "ground_state": {"method": "r²SCAN", "program": "dft", "energy_above_hull_meV_per_atom": 0, "magnetic_order": "none"}, "notes_on_the_results": {"notes": ["The structure's stability wasn't tested in HSE06. In r²SCAN a vibration at Γ is imaginary, at 36i cm⁻¹."]}, "run_times": {"this_property": ["HSE06 single point (14 atoms, 9 k-points): 9 s on 16 vCPUs (Intel Xeon).", "HSE06 DFPT permittivity and Born charges with their ground state (14 atoms, 9 k-points, further k-points of its own for the field's response): 37 s on 16 vCPUs (Intel Xeon).", "Together these used 12 vCPU-minutes."]}}